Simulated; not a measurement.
{"formula": "PbCO3", "space_group": "Pnma", "property": "electric field gradients and quadrupole couplings", "method": {"name": "r²SCAN", "program": "dft", "known_error": "In our tests on 74 crystals, 83 quadrupole couplings of various elements lay typically 10% from the measured ones, and within 25% four times in five, though small ones can be far off."}, "notes": ["The gradients are for atoms at rest. Vzz is the tensor's principal value of largest size. A coupling is the size of eQVzz/h, for the isotope's tabulated quadrupole moment Q (Stone, IAEA, INDC(NDS)-0833, 2021). A site's number counts its element's sites in the structure's order.", "Spin–orbit coupling is left out, which can move the gradients at and beside Pb. In our tests it moved some heavy elements' by next to nothing, and Bi's in Bi₂Se₃ by over half.", "We haven't compared a gradient at Pb with measurement, so the known error doesn't cover it.", "The remaining notes are on the crystal's structure and ground state.", "The gap in r²SCAN is typically 20 to 30% too narrow, by our tests.", "With spin–orbit coupling a gap in r²SCAN is usually too narrow, so it needn't be nearer the real one than the gap without."], "caution": "Some of these results are doubtful; see the notes after them.", "structure": {"cell": {"a": 6.095, "b": 5.189, "c": 8.529}, "sites": [["Pb", "4c", 0.2459, 0.25, 0.0831], ["C", "4c", 0.0886, 0.25, 0.7397], ["O", "4c", 0.097, 0.25, 0.5887], ["O", "8d", 0.0906, 0.0351, 0.8154]], "relaxed_in": "r²SCAN", "starting_structure": "a measured one from the Crystallography Open Database"}, "values": {"sites": {"Pb": {"Vzz_1e21_V_per_m2": 9.56, "asymmetry": 0.42}, "C": {"Vzz_1e21_V_per_m2": 2.92, "asymmetry": 0.01}, "O1": {"Vzz_1e21_V_per_m2": 11.2, "asymmetry": 0.99, "isotope": "17O", "quadrupole_coupling_size_MHz": 6.95, "highest_NQR_line_MHz": 1.84}, "O2": {"Vzz_1e21_V_per_m2": 11.1, "asymmetry": 0.9, "Vzz_axis": "towards a neighbouring C", "isotope": "17O", "quadrupole_coupling_size_MHz": 6.85, "highest_NQR_line_MHz": 1.84}}}, "ground_state": {"method": "r²SCAN", "program": "dft", "energy_above_hull_meV_per_atom": 0, "magnetic_order": "none"}, "notes_on_the_results": {"notes": ["By Löwdin's projections, O1's p orbital along the axis of Vzz holds 1.43 electrons, and the two across it 1.71 each on average; O2's p orbital along the axis of Vzz holds 1.43 electrons, and the two across it 1.71 each on average. These counts move charge from anions to cations, so they compare only between sites with like neighbours, and to about 0.03 electron. In our tests such counts followed large changes of a gradient, but not always those of about 10%.", "Where the asymmetry is near 1, Vzz's sign and axis say little."]}, "run_times": {"this_property": ["r²SCAN single point with electric field gradients (20 atoms, 144 k-points): 12 s on 4 vCPUs (AMD EPYC).", "r²SCAN single point (20 atoms, 144 k-points): 24 s on 4 vCPUs (AMD EPYC).", "Together these used 2.4 vCPU-minutes."]}}